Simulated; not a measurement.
{"formula": "V4PdPt5", "space_group": "P4/mmm", "property": "orbital make-up of the electronic states", "method": {"name": "r²SCAN, with Löwdin's projections of the states", "program": "our DFT code", "known_error": "In our tests on 61 crystals, our DFT code and VASP agreed within 0.05 eV on a centre and 1 point on a share nine times in ten, but another choice of orbitals often changes a share by 10 to 60% of itself, and typically moves a centre by 0.1 eV, or by 0.3 for an early metal's d and 0.7 for a metal's p."}, "notes": ["Our DFT code projects the states on free atoms' orbitals, made orthogonal by Löwdin's method, and our own script averages over energy, so counts and shares are approximate.", "A shell's centre is the mean energy of the middle 80% of its filled states, over all its element's atoms, and its marks are the means around their 10% and 90% points. Its count includes its share of the bonds, so a formally empty shell has one too.", "Energies are from the Fermi level, and states are counted down to −12 eV, or −17 for V 3d. A shell may have gaps between its marks, so its centre is a mean and needn't be a level. Weight in a distant band can pull a mark far out, and the centre too.", "Densities of states are of both spins, and are converged to about 5%, except beside narrow peaks and in dips. Those at the Fermi level are averaged over about 0.1 eV, so beside a steep edge they take in its tail.", "The rest of the states lies in shells that aren't named, such as most elements' outer s, or in no orbital, as between the atoms. Most metals' empty p shells aren't projected on, so their neighbours' counts and shares take in part of that weight.", "These states are calculated without spin–orbit coupling, which would split Pt 5d."], "caution": "The crystal's structure or ground state is in some doubt; see the notes after the results.", "values": {"filled_shells": {"V 3d": {"electrons_per_atom": 3.9, "centre_eV": -1.98, "lower_mark_eV": -5.4, "upper_mark_eV": -0.4}, "Pd 4d": {"electrons_per_atom": 9.3, "centre_eV": -2.63, "lower_mark_eV": -5.2, "upper_mark_eV": -0.8}, "Pt 5d": {"electrons_per_atom": 8.9, "centre_eV": -4.19, "lower_mark_eV": -6.1, "upper_mark_eV": -1.8}}, "states_at_the_fermi_level_per_eV_per_atom": 0.7, "mean_states_per_eV_per_atom_in_ranges_from_the_fermi_level": {"−1.5 to 0 eV": 1.06, "−0.3 to 0 eV": 0.64, "0 to 0.3 eV": 0.95, "0 to 1.5 eV": 0.85}, "shares_at_the_fermi_level_percent": {"V 3d": 60, "Pt 5d": 20, "Pd 4d": 8, "the rest": 12}, "states_at_the_fermi_level_per_eV_per_atom_of_its_element": {"V 3d": 1.05, "Pd 4d": 0.53, "Pt 5d": 0.28}}, "structure": {"cell": {"a": 2.716, "c": 19.48}, "sites": [["V", "2g", 0, 0, 0.2023], ["V", "2g", 0, 0, 0.4006], ["Pd", "1a", 0, 0, 0], ["Pt", "1d", 0.5, 0.5, 0.5], ["Pt", "2h", 0.5, 0.5, 0.1081], ["Pt", "2h", 0.5, 0.5, 0.3014]], "relaxed_in": "r²SCAN", "starting_structure": "a calculated one from the Alexandria database"}, "ground_state": {"method": "r²SCAN", "program": "our DFT code", "energy_above_hull_meV_per_atom": 37, "magnetic_order": "antiferromagnetic"}, "notes_on_the_results": {"notes": ["Within 1.5 eV of the Fermi level the density of states, per eV and atom and averaged over about 0.1 eV, is highest (1.49) at −0.75 eV. Within 1.5 eV of the Fermi level it is lowest (0.55) at +0.80 eV.", "The remaining notes are on the crystal's structure and ground state.", "Only some starts reach its moments, and DFT often gives such a metal moments that the real one lacks, so this one's may not be real."]}, "run_times": {"this_property": ["Our DFT code, r²SCAN single point with density of states (20 atoms, 9×9×9 k-mesh, 17×17×17 k-mesh for the density of states, spin-polarised): 2.9 min on 16 vCPUs (AMD EPYC)."]}}